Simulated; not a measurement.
{"formula": "CsVI3", "space_group": "P6_3/mmc", "property": "band gap and magnetic moments under pressure", "method": {"name": "r²SCAN+U+rVV10 (U = 1 eV on V), from cells of slightly less and more volume with the shape and atoms relaxed, at 0 K", "program": "dft", "known_error": "In our tests of r²SCAN on nine mostly stiff crystals without moments, the gap's dE/d ln V was on average 1.0 eV from the measured one and its dE/dP 7 meV per GPa, though a soft crystal's error per GPa can be many times that, and those tests say nothing of a magnet's slopes."}, "notes": ["The slopes leave out spin–orbit coupling, which can change them.", "The remaining notes are on the crystal's structure and ground state.", "In our tests on five chlorides and bromides, the gap in r²SCAN with a U was up to 1.5 eV too narrow.", "r²SCAN+U+rVV10 can choose the wrong magnetic order, or give one to a crystal that really has none."], "caution": "Some of these results are doubtful; see the notes after them.", "structure": {"cell": {"a": 8.11, "c": 6.765}, "sites": [["Cs", "2c", "1/3", "2/3", 0.25], ["V", "2a", 0, 0, 0], ["I", "6h", 0.8358, 0.6716, 0.25]], "relaxed_in": "r²SCAN+U+rVV10 (U = 1 eV on V)", "starting_structure": "a measured one from the Crystallography Open Database"}, "values": {"gap_slope_with_pressure_meV_per_GPa": -51.9, "gap_slope_with_log_volume_eV": 0.85, "least_direct_gap_slope_with_log_volume_eV": 0.86, "log_moment_slope_with_log_volume": 0.07, "hydrostatic_bulk_modulus_GPa": 16.5}, "ground_state": {"method": "r²SCAN+U+rVV10", "program": "dft", "energy_above_hull_meV_per_atom": 0, "band_gap_eV": 2.8, "band_gap_with_spin_orbit_eV": 2.76, "magnetic_order": "antiferromagnetic"}, "notes_on_the_results": {"notes": ["With 2% less and more volume (steps of 0.02 in ln V), and the shape and atoms relaxed, in the same magnetic order, the pressure changes by +0.35 and −0.31 GPa, which is a bulk modulus of 16.5 GPa. Each 1% of volume changes a by 0.33% and c by 0.33%.", "The r²SCAN+U+rVV10 gap changes by −17 meV when squeezed and by +17 meV when stretched, so dE/d ln V is 0.85 eV and dE/dP is −51.9 meV per GPa.", "The least direct gap changes by −18 meV when squeezed and by +17 meV when stretched, so its dE/d ln V is 0.86 eV and its dE/dP is −52.2 meV per GPa.", "The integral of the spin density's size, which is 0.64 μB per atom, changes by −0.14% when squeezed and by +0.13% when stretched, so d ln m/d ln V is 0.07.", "A slope of under 1 eV in the volume is within the method's error, so even its sign is unsure."]}, "run_times": {"this_property": ["r²SCAN+U+rVV10 relaxation in a fixed cell, 8 runs (20 atoms, 48 k-points, spin-polarised): from 24 s (1 step) to 44 s (3 steps) on 16 vCPUs (AMD EPYC), summing to 4.5 min.", "r²SCAN+U+rVV10 single point with band energies, 3 runs (20 atoms, 48 k-points, spin-polarised): from 36 s (bands at 35 k-points) to 45 s (bands at 34 k-points) on 16 vCPUs (AMD EPYC), summing to 2.0 min.", "Together these used 1.7 vCPU-hours."]}}